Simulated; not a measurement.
{"formula": "Mg4IrAg2", "space_group": "R-3m", "property": "electric field gradients and quadrupole couplings", "method": {"name": "r²SCAN", "program": "dft", "known_error": "These runs use's own PAW data, which differ from the ground state's."}, "notes": ["The gradients are for atoms at rest. Vzz is the tensor's principal value of largest size. A coupling is the size of eQVzz/h, for the isotope's tabulated quadrupole moment Q (Stone, IAEA, INDC(NDS)-0833, 2021). A site's number counts its element's sites in the structure's order.", "Spin–orbit coupling is left out, which can move the gradients at and beside Ir. In our tests it moved some heavy elements' by next to nothing, and Bi's in Bi₂Se₃ by over half."], "caution": "Some of these results are doubtful; see the notes after them.", "values": {"sites": {"Mg1": {"Vzz_1e21_V_per_m2": -2.07, "asymmetry": 0.0, "isotope": "25Mg", "quadrupole_coupling_size_MHz": 9.94, "highest_NQR_line_MHz": 2.98}, "Mg2": {"Vzz_1e21_V_per_m2": 1.83, "asymmetry": 0.0, "isotope": "25Mg", "quadrupole_coupling_size_MHz": 8.79, "highest_NQR_line_MHz": 2.64}, "Ir": {"Vzz_1e21_V_per_m2": -5.2, "asymmetry": 0.0, "Vzz_axis": "along c (towards a neighbouring Mg)", "isotope": "191Ir", "quadrupole_coupling_size_MHz": 103, "highest_NQR_line_MHz": 51.3}, "Ag": {"Vzz_1e21_V_per_m2": -1.9, "asymmetry": 0.0}}}, "structure": {"cell": {"a": 4.517, "c": 22.212}, "sites": [["Mg", "6c", 0, 0, 0.125], ["Mg", "6c", 0, 0, 0.3741], ["Ir", "3a", 0, 0, 0], ["Ag", "6c", 0, 0, 0.2528]], "relaxed_in": "r²SCAN", "starting_structure": "a calculated one from the Alexandria database"}, "ground_state": {"method": "r²SCAN", "program": "dft", "energy_above_hull_meV_per_atom": 73, "magnetic_order": "none"}, "notes_on_the_results": {"notes": ["By Löwdin's projections in the DFT code, Ir's d orbitals hold 8.78 electrons, and dxy + dx²−y² − (dxz + dyz)/2 − dz² is +0.04, with z along the axis of Vzz. These counts move charge from anions to cations, so they compare only between sites with like neighbours, and to about 0.03 electron. A positive imbalance makes Vzz more positive, but uneven p orbitals, which aren't counted, often outweigh it.", "The gradient at Ir is less sure than the known error says.", "At Mg1, Mg2 and Ag, a coarser mesh of k-points may change the gradient by up to a quarter, or by 0.04 × 10²¹ V/m² where it is small."]}, "run_times": {"this_property": ["r²SCAN single point with electric field gradients (7 atoms, 2,916 k-points): 50 s on 4 vCPUs (Intel Xeon).", "r²SCAN single point with electric field gradients on a coarser k-mesh as a check (7 atoms, 1,372 k-points): 46 s on 4 vCPUs (Intel Xeon).", "r²SCAN single point (7 atoms, 864 k-points): 10 s on 4 vCPUs (AMD EPYC).", "Together these used 7.1 vCPU-minutes."]}}